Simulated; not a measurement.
{"formula": "VPd9Zn2", "space_group": "P4/mmm", "property": "magnetic moments under pressure", "method": {"name": "r²SCAN, from cells of slightly less and more volume with the shape and atoms relaxed, at 0 K", "program": "dft", "known_error": "In our tests of r²SCAN on three strongly magnetic metals, the net moment's fall with pressure was within 12% of the measured one in two of them, but three times too small in YFe₂, and in 29 crystals whose d ln m/d ln V was 1 or more, another meta-GGA found no magnetic order in half, and typically differed by a factor of two in the rest."}, "notes": ["The remaining notes are on the crystal's structure and ground state.", "r²SCAN can give a metal moments that are too large, or that the real one lacks, and can choose the wrong order."], "structure": {"cell": {"a": 3.855, "c": 11.709}, "sites": [["V", "1a", 0, 0, 0], ["Pd", "1c", 0.5, 0.5, 0], ["Pd", "2e", 0, 0.5, 0.5], ["Pd", "2h", 0.5, 0.5, 0.3305], ["Pd", "4i", 0, 0.5, 0.1628], ["Zn", "2g", 0, 0, 0.3366]], "relaxed_in": "r²SCAN", "starting_structure": "a calculated one from the Alexandria database"}, "values": {"log_moment_slope_with_log_volume": 2.33, "hydrostatic_bulk_modulus_GPa": 175}, "ground_state": {"method": "r²SCAN", "program": "dft", "energy_above_hull_meV_per_atom": 27, "magnetic_order": "antiferromagnetic"}, "notes_on_the_results": {"notes": ["With 2% less and more volume (steps of 0.02 in ln V), and the shape and atoms relaxed, in the same magnetic order, the pressure changes by +3.68 and −3.30 GPa, which is a bulk modulus of 175 GPa. Each 1% of volume changes a by 0.31% and c by 0.38%.", "The integral of the spin density's size, which is 0.16 μB per atom, changes by −4.72% when squeezed and by +4.62% when stretched, so d ln m/d ln V is 2.33."]}, "run_times": {"this_property": ["r²SCAN relaxation in a fixed cell, 7 runs (24 atoms, 243 k-points, spin-polarised): from 67 s (2 steps) to 1.8 min (4 steps) on 16 vCPUs, summing to 9.6 min."]}}